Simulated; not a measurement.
{"formula": "Ba2MnTe3", "space_group": "Pnma", "property": "Bader charges", "method": {"name": "r²SCAN+rVV10, with Bader's analysis of the density", "program": "our DFT code", "known_error": "In our tests on over 100 crystals, our DFT code's and VASP's mean charges of an element differed by 0.01 e in the median, and by about 0.3 e at most, in perchlorates, where our DFT code's match a calculation with all the electrons."}, "notes": ["Sites are numbered by element in the order of the structure's list, and are given only where an element's atoms differ by 0.05 e or more.", "A Bader charge is not an oxidation state: in a salt it's usually smaller, and in an alloy it also counts how the atoms share the space.", "Our own script averages the atoms' charges, and gives any maximum of the density on a bond between two like atoms of a non-metal or metalloid to those atoms.", "The values leave out spin–orbit coupling.", "The remaining notes are on the crystal's structure and ground state.", "Without a U, the gap in r²SCAN+rVV10 of a compound with moments on an open d shell can be several times too narrow.", "With spin–orbit coupling a gap in r²SCAN+rVV10 is usually too narrow, so it needn't be nearer the real one than the gap without.", "r²SCAN+rVV10 can choose the wrong magnetic order, or give one to a crystal that really has none."], "caution": "The crystal's structure or ground state is in some doubt; see the notes after the results.", "structure": {"cell": {"a": 9.706, "b": 4.737, "c": 18.956}, "sites": [["Ba", "4c", 0.0805, 0.25, 0.2121], ["Ba", "4c", 0.2481, 0.25, 0.9583], ["Mn", "4c", 0.1309, 0.25, 0.6354], ["Te", "4c", -0.0001, 0.25, 0.3993], ["Te", "4c", 0.186, 0.25, 0.7757], ["Te", "4c", 0.3802, 0.25, 0.5714]], "relaxed_in": "r²SCAN+rVV10", "starting_structure": "a measured one from the Crystallography Open Database"}, "values": {"mean_charges_e": {"Ba": 1.41, "Mn": 0.9, "Te": -1.24}, "charges_of_unlike_sites_e": {"Te1": -1.21, "Te2": -1.27, "Te3": -1.25}, "mean_basin_volumes_Å3": {"Ba": 29.1, "Mn": 16.4, "Te": 47.8}}, "ground_state": {"method": "r²SCAN+rVV10", "program": "our DFT code", "energy_above_hull_meV_per_atom": 0, "magnetic_order": "antiferromagnetic"}, "notes_on_the_results": {"notes": ["The remaining notes are on the crystal's structure and ground state.", "The ground state's band edges weren't searched for again with spin–orbit coupling, so its gap with that may be too wide."]}, "run_times": {"this_property": ["Our DFT code, r²SCAN+rVV10 single point with Bader charges (48 atoms, 24 k-points, spin-polarised): 3.3 min on 16 vCPUs (AMD EPYC)."]}}